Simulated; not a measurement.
{"formula": "ZnSnAs2", "space_group": "I-42d", "property": "relaxed structure and ground state", "method": {"name": "rev-vdW-DF2", "program": "VASP 6.6.1", "in_general": "The crystal is relaxed with density functional theory in VASP, a plane-wave PAW code, using rev-vdW-DF2, a nonlocal van der Waals functional, with spin. DFT starts from a learned potential's guess (PET-MAD or PET-OMat) where that lies near the starting structure, and from the starting structure too where the guess goes far. A few collinear magnetic orders are tried wherever a moment survives, and the relaxation keeps the starting symmetry unless such an order lowers it. All this is at 0 K, for perfectly ordered crystals, without zero-point energy, spin–orbit coupling or a Hubbard U. VASP gives the energies, forces and stresses, and our own optimiser moves the atoms and the cell, with the stress corrected for the finite cutoff."}, "values": {"volume_Å3_per_atom": 25.78, "density_g_per_cm3": 5.38, "formation_energy_eV_per_atom": -0.177, "band_gap_eV": 0.0, "magnetic_order": "none"}, "structure": {"cell": {"a": 5.899, "c": 11.855}, "sites": [["Zn", "4a", 0, 0, 0], ["Sn", "4b", 0, 0, 0.5], ["As", "8d", 0.2252, 0.25, 0.125]], "relaxed_in": "rev-vdW-DF2", "starting_structure": "a measured one from the Crystallography Open Database", "before_relaxation": {"space_group": "I-42d", "cell": {"a": 5.851, "c": 11.702}, "sites": [["Zn", "4a", 0, 0, 0], ["Sn", "4b", 0, 0, 0.5], ["As", "8d", 0.237, 0.25, 0.125]]}}, "measured": ["Measured at an unlisted temperature: a = 5.851 Å and c = 11.702 Å (Pfister, Acta Crystallographica 16, 153, 1963; COD 2310651). The relaxed volume is 3.0% larger. In the measured cell, the relaxed fractional coordinates put every atom within 0.07 Å of its measured place."], "notes_on_the_results": {"notes": ["Relaxed ZnSnAs₂: space group I-42d, 8 atoms in the primitive cell, 25.78 Å³ per atom, 5.38 g/cm³", "Neighbours: Zn has 4 As at 2.48 Å [ZnAs₄ tetrahedron]. Sn has 4 As at 2.65 Å [SnAs₄ tetrahedron]. As has 2 Zn at 2.48 Å and 2 Sn at 2.65 Å.", "Formation energy: −0.177 eV per atom, from hcp Zn (space group P6_3/mmc), grey Sn (space group Fd-3m) and grey As (space group R-3m).", "Magnetism: no moments survive from a start with parallel spins.", "Band gap (rev-vdW-DF2): none, or under 0.05 eV, as the valence and conduction bands touch or nearly do. The density of states at the Fermi level, averaged over about 0.1 eV, is under 0.02 per eV per atom."]}, "run_times": {"this_calculation": ["VASP, rev-vdW-DF2 single point, 2 runs (8 atoms): 36 s (3×3×3 k-mesh, spin-polarised, light settings) and 81 s (245 k-points) on 16 vCPUs (AMD EPYC).", "The learned potential PET-OMat, finite-difference Hessian to precondition DFT's relaxation (8 atoms): 10 s on 4 vCPUs (AMD EPYC).", "VASP, rev-vdW-DF2 relaxation (8 atoms, 5×5×5 k-mesh, 3 steps): 3.6 min on 16 vCPUs (AMD EPYC).", "VASP, rev-vdW-DF2 single point with band energies (8 atoms, 245 k-points, bands at 256 k-points): 5.2 min on 16 vCPUs (AMD EPYC).", "Together these used 2.9 vCPU-hours."]}}